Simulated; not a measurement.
{"title": "The resistivity that dilute Ge adds to Al3Sc", "method": "Plane-wave PAW DFT in our DFT code, at 570 eV with a Fermi–Dirac smearing of 0.1 eV. In a small cell of 64 sites, r²SCAN relaxed each defect from one or more shaken starts with no symmetry, and the lowest end was searched for lower electronic and magnetic states in each functional but LAK, which is run without spin, and only where r²SCAN finds no moment. A moment that gains under 0.01 eV is dropped. That form, and up to two within 0.2 eV of it, were then relaxed with their symmetry held in a large cell of 216 sites at the crystal's own lattice, which chose between them. The resistivity is that of a lone defect in the infinite metal, to all orders in the large cell's self-consistent potential (on 4×4×4 k-points), and is averaged over its equivalent sites and orientations. One at.% is one defect for each 100 of the crystal's atoms. PBEsol, RPBE and LAK take the same structure, scaled to their own volume of the crystal. It's the cold, dilute limit, with no phonons, clusters or Kondo effect, and with no spin–orbit coupling unless that is named.", "our tests": "In our r²SCAN tests on about ten symmetric defects in six good metals, a denser mesh or a smearing of 0.04 eV changed the resistivity by at most 2%, and a cell of half the size by at most 4% (or 5% for one very weak scatterer). On 28 impurities' places, about twice as many fresh starts of the same kinds found nothing lower by more than about 0.01 eV, but other kinds of start often did. The functionals' spread is no bound on the error. Where H, B, C, N, O, F, P, S, Cl or Ar stands for a host atom, it was also searched from farther off that site. That found a lower form or pair at about one site in five, as their records say. Other guests had that search only in a few roomy hosts. About 600 of the searched sites also had a wider search in VASP, which led to a still lower form or pair at about 4% of them, so some of the rest probably have one too.", "lab check": "This method passed its lab check on elemental metals. The main method differed from the measured residual resistivities of 67 solutes and vacancies, in 12 elemental metals, by 30% on average, where our limit for passing is 35%. The 6 vacancies were off by a factor of 1.6 on average (5 too high), and the 12 solutes in cobalt by a factor of 1.6 on average (11 too low). The worst was a magnetic solute, too low by a factor of 4.9 in r²SCAN, but within a quarter in three other functionals. The main method differed from 6 less certain values, among them Ru's only two, by a factor of 2.3 on average. We found no measurement for Rh, Ir or a compound.", "host": {"formula": "Al3Sc", "structure": "L12", "space group": "Pm-3m (221)", "a, b and c in r²SCAN, Å": [4.087, 4.087, 4.087]}, "defects": [{"defect": "Ge on the Sc site", "the added resistivity in the dilute limit, in µΩ·cm per at.%, as a mean over directions": {"r²SCAN": 12.1, "PBEsol": 11.8, "RPBE": 11.6, "LAK": 11.9}, "the methods' range, as % of their mean": 4, "that resistivity from the small cell, in r²SCAN": {"relaxed": 11.0, "with the host's atoms left on their sites": 10.1}, "the relaxed defect, in r²SCAN": {"nearest atoms' distances from it, Å (and those of their sites in the perfect crystal)": ["4 Al at 2.85 (2.88)", "4 Al at 2.86 (2.89)", "4 Al at 2.86 (2.90)"], "largest move of a host atom, Å": 0.03, "swelling of the crystal at a fixed number of sites, Å³, from the stress": 1.5, "Bader charge, e": -0.8, "host atoms' median Bader charges, e": {"Sc": 1.26, "Al": -0.42}}, "search": {"starts": 1}, "doubts": ["Some of these results are doubtful; see the notes after them."], "notes_on_the_results": {"doubts": ["In r²SCAN it lies 0.4 eV above two separate defects, Ge on the Al site and Al on the Sc site, so it's probably only metastable against parting into those."]}}, {"defect": "Ge on the Al site", "the added resistivity in the dilute limit, in µΩ·cm per at.%, as a mean over directions": {"r²SCAN": 1.5, "PBEsol": 1.53, "RPBE": 1.84, "LAK": 1.45}, "the methods' range, as % of their mean": 25, "that resistivity from the small cell, in r²SCAN": {"relaxed": 1.5, "with the host's atoms left on their sites": 1.48}, "the relaxed defect, in r²SCAN": {"nearest atoms' distances from it, Å (and those of their sites in the perfect crystal)": ["4 Sc at 2.84 (2.89)", "8 Al at 2.93 (2.89)"], "largest move of a host atom, Å": 0.05, "swelling of the crystal at a fixed number of sites, Å³, from the stress": -0.7, "Bader charge, e": -1.45, "host atoms' median Bader charges, e": {"Sc": 1.26, "Al": -0.42}}, "search": {"starts": 1}}], "where it sits": {"about": "Each place's energy over the lowest one's, in eV, with any host atom that it replaces returned to the crystal. Vibrations are left out, and this doesn't say how much dissolves. The energies depend on the host's chemical potentials, and are given at the two outer bounds, where one of its own point defects costs nothing. A compound that forms a second phase first can stop an eV or more short of either. A functional is left out if those defects lack it, or if in it they would form by themselves. A place that is lowest at both bounds is lowest at any composition, and otherwise these don't settle it.", "at the bound that is rich in Al": {"on the Sc site": {"r²SCAN": 0.56, "PBEsol": 0.29, "RPBE": 0.34}, "on the Al site": {"r²SCAN": 0.0, "PBEsol": 0.0, "RPBE": 0.0}}, "at the bound that is rich in Sc": {"on the Sc site": {"r²SCAN": 4.02, "PBEsol": 3.67, "RPBE": 3.31}, "on the Al site": {"r²SCAN": 0.0, "PBEsol": 0.0, "RPBE": 0.0}}, "halfway between those": {"on the Sc site": {"r²SCAN": 2.29, "PBEsol": 1.98, "RPBE": 1.83}, "on the Al site": {"r²SCAN": 0.0, "PBEsol": 0.0, "RPBE": 0.0}}}, "series": ["The resistivity of Ge in place of an atom in conductors for wiring", "The resistivity of foreign atoms on the Sc site of Al3Sc", "The resistivity of foreign atoms on the Al site of Al3Sc"], "structures, in r²SCAN": {"crystal": {"primitive vectors, Å": [[4.0871, 0.0, 0.0], [0.0, 4.0871, 0.0], [0.0, 0.0, 4.0871]], "atoms, Å": ["Sc 0 0 0", "Al 0 2.0435 2.0435", "Al 2.0435 0 2.0435", "Al 2.0435 2.0435 0"], "supercell, in primitive vectors": [[3, 0, 3], [0, 3, 3], [-3, 0, 3]]}, "Ge on the Sc site": {"place in the crystal, Å": [0.0, 0.0, 0.0], "nearest atoms, from there": ["Ge 0 -0.008 0", "Al 0 2.02 2.019", "Al 2.019 2.02 0", "Al 0 2.02 -2.019", "Al -2.019 2.02 0", "Al 2.02 0 2.02", "Al 2.02 0 -2.02", "Al -2.02 0 -2.02", "Al -2.02 0 2.02", "Al -2.021 -2.021 0", "Al 0 -2.021 -2.021", "Al 0 -2.021 2.021", "Al 2.021 -2.021 0", "Sc 4.114 0 0", "Sc 0 0 4.114", "Sc 0 0 -4.114", "Sc 0 4.114 0", "Sc 0 -4.114 0", "Sc -4.114 0 0"]}, "Ge on the Al site": {"place in the crystal, Å": [0.0, 2.044, 2.044], "nearest atoms, from there": ["Ge 0 0 0", "Sc 0 -2.007 -2.007", "Sc 0 -2.007 2.007", "Sc 0 2.007 2.007", "Sc 0 2.007 -2.007", "Al -2.078 0 2.066", "Al 2.078 -2.066 0", "Al 2.078 0 -2.066", "Al 2.078 0 2.066", "Al 2.078 2.066 0", "Al -2.078 -2.066 0", "Al -2.078 0 -2.066", "Al -2.078 2.066 0", "Al 0 0 4.082", "Al 0 0 -4.082", "Al 0 4.082 0", "Al 0 -4.082 0", "Al 4.087 0 0", "Al -4.087 0 0"]}}, "run_times": ["r²SCAN relaxation of the perfect crystal in our DFT code (4 atoms): 6 s on 8 vCPUs (AMD EPYC).", "r²SCAN relaxations from several starts, without symmetry, in our DFT code, 2 runs (64 atoms): 264 to 461 s each on 16 vCPUs (AMD EPYC, Intel Xeon).", "r²SCAN search for lower electronic states in our DFT code, 2 runs (64 atoms): 124 to 228 s each on 16 vCPUs (AMD EPYC, Intel Xeon 6975P-C).", "PBEsol stresses of the perfect crystal, for its volume, in our DFT code (4 atoms): 9 s on 8 vCPUs (AMD EPYC).", "PBEsol search for lower electronic states in our DFT code, 2 runs (64 atoms): 78 to 87 s each on 16 vCPUs (Intel Xeon, Intel Xeon 6975P-C).", "RPBE stresses of the perfect crystal, for its volume, in our DFT code (4 atoms): 8 s on 8 vCPUs (AMD EPYC).", "RPBE search for lower electronic states in our DFT code, 2 runs (64 atoms): 58 to 103 s each on 16 vCPUs (AMD EPYC, Intel Xeon 6975P-C).", "r²SCAN relaxation in our DFT code, 2 runs (216 atoms): 84 to 317 s each on 16 vCPUs (AMD EPYC, Intel Xeon 6975P-C).", "r²SCAN residual resistivity in our DFT code, 6 runs (64 to 216 atoms): 31 to 679 s each on 16 vCPUs (AMD EPYC, AMD EPYC 9R45, Intel Xeon 6975P-C).", "PBEsol residual resistivity in our DFT code, 2 runs (216 atoms): 193 to 489 s each on 16 vCPUs (AMD EPYC, Intel Xeon 6975P-C).", "RPBE residual resistivity in our DFT code, 2 runs (216 atoms): 375 to 454 s each on 16 vCPUs (Intel Xeon).", "LAK stresses of the perfect crystal, for its volume, in our DFT code (4 atoms): 9 s on 8 vCPUs (AMD EPYC).", "LAK residual resistivity in our DFT code, 2 runs (216 atoms): 324 to 435 s each on 16 vCPUs (AMD EPYC, Intel Xeon).", "r²SCAN single point on the perfect supercell in our DFT code, 2 runs (64 to 216 atoms): 6 to 18 s each on 16 vCPUs (AMD EPYC).", "PBEsol single point on the perfect supercell in our DFT code (216 atoms): 18 s on 16 vCPUs (AMD EPYC).", "RPBE single point on the perfect supercell in our DFT code (216 atoms): 18 s on 16 vCPUs (AMD EPYC).", "r²SCAN stresses of the perfect crystal, for its volume, in our DFT code (4 atoms): 10 s on 8 vCPUs (AMD EPYC)."]}